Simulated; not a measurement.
{"molecule": "NiMe2(cod)", "what": "How (1,5-cyclooctadiene)dimethylnickel ionises, takes up an electron and breaks into ions, in the gas", "formula": "C10H18Ni", "ligands": {"Me": "methyl", "cod": "1,5-cyclooctadiene"}, "about": "Each species is calculated as one molecule in vacuum, in its lowest form found. Molecules are chosen to fill series, and some have never been made.", "series": ["The ions of NiMe2L (L neutral), in the gas", "Ions by the loss of Me from NiMe2L (L neutral), in the gas", "Ions by the loss of L from NiMe2L (L neutral), in the gas"], "method": {"program": "PySCF 2.15.1, with density fitting. Our own code converges most of its orbitals, by direct minimisation, moves the atoms, and does some of its sums in a faster order.", "structures": "Relaxed in ωB97X-D3(BJ) and def2-TZVP (def2-SVP on C and H past 12 atoms), with core potentials beyond Kr, and with diffuse s and p functions for an anion. Differences of its forces gave the harmonic vibrations. Hirshfeld's charges and spins rest on spherical, spin-restricted Hartree–Fock atoms in their ground configurations, with fractional fillings.", "search": "A neutral's shapes, conformers and spins were searched with the learned potential OrbMol-v2, and then with DFT. Each ion was relaxed in its likely spins, first in def2-SVP, from the neutral's structure, from forms that the potential proposed and, with up to 8 atoms, from stretched and bent ones. It's the lowest form that any start reached, even if its bonds changed. Other isomers weren't searched for, and may lie lower. For NiMe(cod)⁻, a low form with other bonds that the search had passed over was then tried in ωB97M-V. Whatever its spin, such a further form is given only if, with the shared terms, it's over 0.05 eV below the first in ωB97M-V, and below it in another functional too.", "energies": "Differences of single points on those structures, with all electrons and scalar relativity (X2C), in x2c-TZVPPall with diffuse s, p and d functions (on H, x2c-TZVPall with a diffuse s). Each electronic state is the lowest found in ωB97X-D3(BJ), and the other methods start from it. Open shells are unrestricted, and so is a singlet where that was found to lower it. The main method is ωB97M-V, whose VV10 term is added after convergence, and B2GP-PLYP is a double hybrid. Each species has the spin that is lowest in ωB97M-V, unless all three other functionals put another lower. PBE0, and r²SCAN more so, tend to spread a hole or an extra electron too widely, which makes such ions too stable. An anion counts only if it holds its electron, in ωB97M-V and at its own structure, since the energy of one that doesn't depends on the basis.", "shared_terms": "Every method's value includes the same spin–orbit shift, from two-component X2C with Boettger's screening, in a split-valence basis, with 30% exact and 70% non-collinear Slater exchange, whose spin part is scaled where a transition metal's spin would otherwise change. In tests that scaling itself lowered a state by up to 0.14 eV (2% of an ionisation energy), and which states had it isn't recorded. The shift can also miss much of a degenerate level's lowering, which matters most in small radicals of heavy metals. Adiabatic values and thresholds are for 0 K, with the same unscaled zero-point energies. Vertical ones have none. An affinity is positive where the anion lies below the neutral.", "neutrals_whose_search_was_refined_in_PBE0-D3(BJ)_in_dft": ["NiMe2(cod)", "NiMe(cod)", "CH3", "NiMe2", "cod"]}, "checks_against_measurements": ["On 24 measured vertical ionisation energies of transition metals' compounds (d⁰ and d¹⁰ halides and oxides, metallocenes and two carbonyls), ωB97M-V is off by a mean of 0.22 eV (2.3%), which passes the limit of 5% that was set beforehand, as do its trends. It had no case like this one, so this counts as unchecked.", "On 23 measured adiabatic ionisation energies of transition metals' compounds (small oxides, carbonyls, Cp compounds and three monofluorides), ωB97M-V is off by a mean of 0.22 eV (2.9%), which passes the limit of 5% that was set beforehand, as do its trends. It had no case like this one, so this counts as unchecked.", "On 36 measured adiabatic electron affinities of transition metals' compounds (mostly oxides and carbonyls, with only two halides), ωB97M-V is off by a mean of 0.20 eV (9.8%), which passes the limit of 12% that was set beforehand, as do its trends. It had no case like this one, so this counts as unchecked.", "On 14 measured vertical detachment energies (two thirds of them of metal halides' closed-shell anions), ωB97M-V is off by a mean of 0.13 eV (2.7%), but that is too few to judge. It gave no value for 1 more. Its mean signed error is -2.0%, and its largest is 0.22 eV. Its differences between related molecules are 17% off, and 5 of the 5 that are clearly not zero have the right sign. The other methods' mean errors are PBE0-D3(BJ) 11.1% on 14, r²SCAN-D4 15.0% on 14, B2GP-PLYP-D3(BJ) 5.4% on 14, CCSD(T) 1.2% on 14.", "On 16 measured thresholds of dissociative ionisation (of halomethanes, three hydrides and three carbonyls), ωB97M-V is off by a mean of 0.25 eV (2.1%), which passes the limit of 3% that was set beforehand, as do its trends. It had no case like this one, so this counts as unchecked.", "Vertical affinities and the other thresholds have no check of their own."], "check_of_the_search": "120 of these molecules, of up to 25 atoms, were drawn at random and calculated again from other starts, with twice the search. Of 63 main-group ones, 59 kept their ionisation energies and adiabatic affinity within 0.05 eV (about 0.5% of an ionisation energy), and in 1 a value changed by over 0.2 eV or only one search found the ion. Of 57 with a transition metal, 54 kept their ionisation energies and adiabatic affinity within 0.05 eV (about 0.5% of an ionisation energy), and in none a value changed by over 0.2 eV or only one search found the ion.", "check_in_a_second_code": "Psi4 1.11 repeated ωB97M-V's single points for 56 small molecules drawn at random, from its own first guess and with no search for the electronic state. Of 99 adiabatic ionisation energies and affinities, 88 agree within 0.02 eV (about 0.2% of an ionisation energy, or 1% of an affinity), and 9 differ by over 0.1 eV. In 8 of those Psi4's total energies are the higher, as they would be if it stopped in a higher state. The median difference is 0.3 meV. ", "doubts": ["Some of these results are doubtful; see the notes after them."], "ionisation": {"vertical_ionisation_energy": {"eV": {"ωB97M-V": 6.78, "PBE0-D3(BJ)": 6.67, "r²SCAN-D4": 6.97, "B2GP-PLYP-D3(BJ)": 7.72}, "agreement": "They agree on its sign, and span 1.05 eV (15% of ωB97M-V's).", "of_which_eV": {"spin–orbit": -0.01}}, "adiabatic_ionisation_energy": {"the_ion_is": "rearranged", "eV": {"ωB97M-V": 4.98, "PBE0-D3(BJ)": 4.92, "r²SCAN-D4": 5.66, "B2GP-PLYP-D3(BJ)": 5.41}, "agreement": "They agree on its sign, and span 0.74 eV (15% of ωB97M-V's).", "of_which_eV": {"zero-point": 0.07, "spin–orbit": 0.0}}, "the_ion's_relaxation_from_the_neutral's_structure_in_ωB97M-V_eV": -1.88, "the_orbital_that_is_emptied_in_ωB97M-V": {"percent_on": {"Ni 3d": 88, "Ni 4s": 6, "C 2p": 6}, "rms_radius_Å": 0.9, "without_that_electron_it_is_a": "doublet"}, "notes": ["NiMe2(cod)⁺ has 1 new C–C contact at a bonding distance (1.53 Å).", "A spectrum is unlikely to show the adiabatic value, since that form is so unlike the neutral, and a barrier may lie between them.", "In the search's def2-SVP, the lowest form with the neutral's bonds is a doublet 1.9 eV higher, which may not be a minimum."]}, "attachment": {"adiabatic_electron_affinity": {"eV": {"ωB97M-V": 0.55, "PBE0-D3(BJ)": 0.57, "r²SCAN-D4": 0.26, "B2GP-PLYP-D3(BJ)": -0.51}, "agreement": "They disagree on its sign, and span 1.08 eV (196% of ωB97M-V's).", "of_which_eV": {"zero-point": 0.18, "spin–orbit": 0.01}}, "anion's_vertical_detachment_energy": {"eV": {"ωB97M-V": 2.0, "PBE0-D3(BJ)": 1.9, "r²SCAN-D4": 1.79, "B2GP-PLYP-D3(BJ)": 1.8}, "agreement": "They agree on its sign, and span 0.21 eV (10% of ωB97M-V's).", "of_which_eV": {"spin–orbit": 0.0}}, "the_extra_electron's_orbital_in_the_relaxed_anion_in_ωB97M-V": {"percent_on": {"C 2p": 66, "Ni 3d": 19, "C 2s": 6, "H 1s": 5}, "rms_radius_Å": 2.1, "without_that_electron_it_is_a": "triplet"}, "notes": ["At the neutral's structure, NiMe2(cod)⁻ isn't bound in these calculations, so no vertical affinity is given.", "With its dipole of 4.4 D in ωB97M-V, the neutral may hold an electron very weakly at its own structure, farther out than these bases reach."]}, "breaking": {"a_threshold_is": "The least energy that an electron has to bring, for two parts at rest in their lowest forms. An ion can appear later than that, since no barrier or rate of breaking is calculated, and attachment happens only at the molecule's resonances, which aren't calculated either. A negative threshold means that the step gives out energy. To break a bond into neutrals or an ion pair, an electron usually has to excite the molecule first, which can take several eV more than the energy given. Only the breaks that are listed were calculated, and another, such as one within a ligand or the loss of H2 or HX, may need less.", "breaks": [{"parts": [{"species": "NiMe(cod)", "name": "(1,5-cyclooctadiene)(methyl)nickel", "spins": {"NiMe(cod)": "doublet", "NiMe(cod)⁺": "singlet", "NiMe(cod)⁻": "singlet"}, "in_ωB97M-V_eV": {"adiabatic ionisation energy": 6.43, "adiabatic electron affinity, to NiMe(cod)⁻ (rearranged)": 0.18}, "notes": ["NiMe(cod)⁻ has 2 stretched or broken Ni–C bonds (2.88, 3.15 Å).", "In ωB97M-V a singlet form of NiMe(cod)⁻ with the neutral's bonds lies 0.02 eV lower at 0 K, and gives an affinity of 0.20 eV."]}, {"species": "CH3", "name": "methyl radical", "spins": {"CH3": "doublet", "CH3⁺": "singlet", "CH3⁻": "singlet"}, "in_ωB97M-V_eV": {"adiabatic ionisation energy": 9.74, "adiabatic electron affinity": 0.05}}], "thresholds": [{"bond dissociation energy at 0 K": "NiMe2(cod) → NiMe(cod) + CH3", "eV": {"ωB97M-V": 1.73, "PBE0-D3(BJ)": 1.65, "r²SCAN-D4": 2.01, "B2GP-PLYP-D3(BJ)": 2.41}, "agreement": "They agree on its sign, and span 0.76 eV (44% of ωB97M-V's).", "of_which_eV": {"zero-point": -0.26, "spin–orbit": 0.0}}, {"dissociative ionisation": "e⁻ + NiMe2(cod) → NiMe(cod)⁺ + CH3 + 2 e⁻", "eV": {"ωB97M-V": 8.17, "PBE0-D3(BJ)": 8.03, "r²SCAN-D4": 8.16, "B2GP-PLYP-D3(BJ)": 8.31}, "agreement": "They agree on its sign, and span 0.28 eV (3% of ωB97M-V's).", "of_which_eV": {"zero-point": -0.16, "spin–orbit": 0.0}, "dissociation_energy_of_NiMe2(cod)⁺_into_these_in_ωB97M-V_eV": 3.18}, {"dissociative ionisation": "e⁻ + NiMe2(cod) → NiMe(cod) + CH3⁺ + 2 e⁻", "eV": {"ωB97M-V": 11.47, "PBE0-D3(BJ)": 11.64, "r²SCAN-D4": 12.16, "B2GP-PLYP-D3(BJ)": 12.19}, "agreement": "They agree on its sign, and span 0.72 eV (6% of ωB97M-V's).", "of_which_eV": {"zero-point": -0.21, "spin–orbit": 0.0}, "dissociation_energy_of_NiMe2(cod)⁺_into_these_in_ωB97M-V_eV": 6.49}, {"dissociative attachment": "e⁻ + NiMe2(cod) → NiMe(cod)⁻ (rearranged) + CH3", "eV": {"ωB97M-V": 1.56, "PBE0-D3(BJ)": 1.48, "r²SCAN-D4": 1.53, "B2GP-PLYP-D3(BJ)": 1.12}, "agreement": "They agree on its sign, and span 0.44 eV (28% of ωB97M-V's).", "of_which_eV": {"zero-point": -0.37, "spin–orbit": 0.0}, "dissociation_energy_of_NiMe2(cod)⁻_into_these_in_ωB97M-V_eV": 2.11}, {"dissociative attachment": "e⁻ + NiMe2(cod) → NiMe(cod) + CH3⁻", "eV": {"ωB97M-V": 1.68, "PBE0-D3(BJ)": 1.72, "r²SCAN-D4": 2.14, "B2GP-PLYP-D3(BJ)": 2.46}, "agreement": "They agree on its sign, and span 0.78 eV (46% of ωB97M-V's).", "of_which_eV": {"zero-point": -0.29, "spin–orbit": 0.0}, "dissociation_energy_of_NiMe2(cod)⁻_into_these_in_ωB97M-V_eV": 2.23}, {"ion pair": "e⁻ + NiMe2(cod) → NiMe(cod)⁺ + CH3⁻ + e⁻", "eV": {"ωB97M-V": 8.11, "PBE0-D3(BJ)": 8.11, "r²SCAN-D4": 8.29, "B2GP-PLYP-D3(BJ)": 8.35}, "agreement": "They agree on its sign, and span 0.24 eV (3% of ωB97M-V's).", "of_which_eV": {"zero-point": -0.19, "spin–orbit": 0.0}}]}, {"parts": [{"species": "NiMe2", "name": "dimethylnickel", "spins": {"NiMe2": "triplet", "NiMe2⁺": "doublet", "NiMe2⁻": "doublet"}, "in_ωB97M-V_eV": {"adiabatic ionisation energy": 7.7, "adiabatic electron affinity": 1.61}}, {"species": "cod", "name": "1,5-cyclooctadiene", "spins": {"cod": "singlet", "cod⁺": "doublet"}, "in_ωB97M-V_eV": {"adiabatic ionisation energy": 8.54}, "notes": ["No form of cod⁻ was found that holds its electron and lies less than 1 eV above cod, in ωB97X-D3(BJ) and without zero-point energy."]}], "thresholds": [{"bond dissociation energy at 0 K": "NiMe2(cod) → NiMe2 + cod", "eV": {"ωB97M-V": 1.41, "PBE0-D3(BJ)": 1.43, "r²SCAN-D4": 2.14, "B2GP-PLYP-D3(BJ)": 2.41}, "agreement": "They agree on its sign, and span 1.00 eV (71% of ωB97M-V's).", "of_which_eV": {"zero-point": -0.16, "spin–orbit": -0.01}}, {"dissociative ionisation": "e⁻ + NiMe2(cod) → NiMe2⁺ + cod + 2 e⁻", "eV": {"ωB97M-V": 9.11, "PBE0-D3(BJ)": 9.04, "r²SCAN-D4": 9.69, "B2GP-PLYP-D3(BJ)": 10.11}, "agreement": "They agree on its sign, and span 1.07 eV (12% of ωB97M-V's).", "of_which_eV": {"zero-point": -0.1, "spin–orbit": -0.01}, "dissociation_energy_of_NiMe2(cod)⁺_into_these_in_ωB97M-V_eV": 4.13}, {"dissociative ionisation": "e⁻ + NiMe2(cod) → NiMe2 + cod⁺ + 2 e⁻", "eV": {"ωB97M-V": 9.95, "PBE0-D3(BJ)": 9.77, "r²SCAN-D4": 10.38, "B2GP-PLYP-D3(BJ)": 10.93}, "agreement": "They agree on its sign, and span 1.16 eV (12% of ωB97M-V's).", "of_which_eV": {"zero-point": -0.22, "spin–orbit": -0.01}, "dissociation_energy_of_NiMe2(cod)⁺_into_these_in_ωB97M-V_eV": 4.96}, {"dissociative attachment": "e⁻ + NiMe2(cod) → NiMe2⁻ + cod", "eV": {"ωB97M-V": -0.2, "PBE0-D3(BJ)": -0.03, "r²SCAN-D4": 0.72, "B2GP-PLYP-D3(BJ)": 0.62}, "agreement": "They disagree on its sign, and span 0.92 eV (460% of ωB97M-V's).", "of_which_eV": {"zero-point": -0.22, "spin–orbit": -0.03}, "dissociation_energy_of_NiMe2(cod)⁻_into_these_in_ωB97M-V_eV": 0.35}, {"ion pair": "e⁻ + NiMe2(cod) → NiMe2⁻ + cod⁺ + e⁻", "eV": {"ωB97M-V": 8.34, "PBE0-D3(BJ)": 8.3, "r²SCAN-D4": 8.96, "B2GP-PLYP-D3(BJ)": 9.15}, "agreement": "They agree on its sign, and span 0.85 eV (10% of ωB97M-V's).", "of_which_eV": {"zero-point": -0.29, "spin–orbit": -0.03}}]}], "notes": ["In ωB97M-V the lowest dissociative ionisation here is e⁻ + NiMe2(cod) → NiMe(cod)⁺ + CH3 + 2 e⁻, at 8.17 eV. It's the lowest in the other methods too.", "In ωB97M-V the lowest dissociative attachment here is e⁻ + NiMe2(cod) → NiMe2⁻ + cod, at -0.20 eV. It's the lowest in the other methods too."]}, "structures": [{"species": "NiMe2(cod)", "spin": "singlet", "in_ωB97X-D3(BJ)": {"parts": [{"part": "Ni", "count": 1, "Hirshfeld_charge_e": 0.08}, {"part": "Me", "count": 2, "distances_Å": {"Ni–C": 1.925}, "Hirshfeld_charge_e": -0.16}, {"part": "cod", "count": 1, "distances_Å": {"Ni–C": [2.164, 2.165, 2.204, 2.205]}, "Hirshfeld_charge_e": 0.25}], "angles_degrees": {"C–Ni–C": [84], "C–Ni–cod": [138]}, "zero_point_energy_eV": 7.014, "atoms_Å": "Ni 0.000 0.000 0.000; C 0.358 -0.194 -1.882; H 1.141 0.515 -2.208; H 0.667 -1.206 -2.182; H -0.568 0.047 -2.433; C -0.808 -1.739 -0.168; H -1.387 -1.883 -1.092; H -1.474 -1.947 0.691; H -0.001 -2.494 -0.161; C 1.592 0.316 2.465; C 1.920 1.638 1.744; C 1.421 1.656 0.314; C 0.221 2.150 -0.113; C -0.887 2.714 0.746; C -1.080 1.975 2.084; C -0.925 0.475 1.944; C 0.224 -0.238 2.140; H 2.332 -0.444 2.171; H 1.700 0.441 3.558; H 1.515 2.496 2.296; H 3.013 1.774 1.737; H 2.152 1.387 -0.454; H 0.089 2.283 -1.191; H -0.716 3.791 0.926; H -1.820 2.648 0.164; H -0.386 2.356 2.846; H -2.091 2.191 2.464; H -1.851 -0.095 1.823; H 0.134 -1.326 2.205"}}, {"species": "NiMe2(cod)⁺", "spin": "doublet", "⟨S²⟩_in_ωB97M-V": 0.76, "spins_relaxed": ["doublet", "quartet"], "starts_relaxed": {"by the learned potential": 40, "by DFT": 5}, "in_ωB97X-D3(BJ)": {"parts": [{"part": "Ni", "count": 1, "Hirshfeld_charge_e": 0.22, "Hirshfeld_spin": 0.91}, {"part": "Me", "count": 1, "distances_Å": {"Ni–C": 2.666}, "Hirshfeld_charge_e": 0.12, "Hirshfeld_spin": 0.02}, {"part": "Me", "count": 1, "distances_Å": {"Ni–C": 2.266}, "Hirshfeld_charge_e": 0.15, "Hirshfeld_spin": 0.02}, {"part": "cod", "count": 1, "distances_Å": {"Ni–C": [2.133, 2.17, 2.2, 2.251]}, "Hirshfeld_charge_e": 0.52, "Hirshfeld_spin": 0.05}], "angles_degrees": {"C–Ni–C": [35], "C–Ni–cod": [162, 163]}, "zero_point_energy_eV": 7.087, "atoms_Å": "Ni 0.000 0.000 0.000; C -0.231 0.984 2.467; H -1.189 1.311 2.894; H -0.355 -0.089 2.205; H 0.533 1.016 3.257; C 0.173 1.862 1.279; H 0.304 2.915 1.564; H 1.158 1.573 0.846; H -0.610 1.904 0.483; C -1.074 -0.800 -2.713; C -1.943 -1.410 -1.590; C -1.220 -1.724 -0.299; C 0.072 -2.163 -0.157; C 1.027 -2.496 -1.287; C 1.904 -1.308 -1.741; C 1.197 0.026 -1.846; C -0.093 0.252 -2.235; H -0.532 -1.584 -3.255; H -1.746 -0.335 -3.449; H -2.768 -0.720 -1.351; H -2.428 -2.329 -1.963; H -1.848 -1.725 0.602; H 0.387 -2.457 0.853; H 0.462 -2.910 -2.132; H 1.694 -3.302 -0.949; H 2.744 -1.186 -1.039; H 2.368 -1.546 -2.714; H 1.833 0.909 -1.700; H -0.405 1.299 -2.339"}}, {"species": "NiMe2(cod)⁻", "spin": "doublet", "⟨S²⟩_in_ωB97M-V": 0.79, "starts_relaxed": {"by the learned potential": 22, "by DFT": 3}, "in_ωB97X-D3(BJ)": {"parts": [{"part": "Ni", "count": 1, "Hirshfeld_charge_e": 0.14, "Hirshfeld_spin": 1.04}, {"part": "Me", "count": 2, "distances_Å": {"Ni–C": 2.042}, "Hirshfeld_charge_e": -0.39, "Hirshfeld_spin": 0.01}, {"part": "cod", "count": 1, "distances_Å": {"Ni–C": [1.996, 2.024, 2.387, 2.441]}, "Hirshfeld_charge_e": -0.37, "Hirshfeld_spin": -0.07}], "angles_degrees": {"C–Ni–C": [103], "C–Ni–cod": [122, 123]}, "zero_point_energy_eV": 6.831, "atoms_Å": "Ni 0.000 0.000 0.000; C -1.052 0.243 -1.733; H -0.385 0.189 -2.619; H -1.765 -0.604 -1.834; H -1.656 1.170 -1.828; C 1.283 -1.511 -0.469; H 1.795 -1.312 -1.434; H 0.715 -2.456 -0.614; H 2.072 -1.729 0.283; C 1.301 0.440 2.621; C 2.014 1.598 1.896; C 1.857 1.536 0.391; C 0.901 2.188 -0.317; C -0.215 3.040 0.252; C -0.903 2.451 1.503; C -1.020 0.928 1.482; C -0.023 0.041 1.996; H 1.957 -0.446 2.582; H 1.195 0.699 3.698; H 1.642 2.567 2.261; H 3.090 1.576 2.144; H 2.610 0.969 -0.164; H 0.959 2.140 -1.409; H 0.154 4.066 0.461; H -0.971 3.137 -0.542; H -0.384 2.785 2.419; H -1.913 2.891 1.571; H -2.051 0.553 1.496; H -0.384 -0.935 2.350"}}], "notes_on_the_results": {"doubts": ["The double hybrid lies 0.77 eV outside the other functionals' range for the adiabatic electron affinity (and over 0.6 eV for the vertical ionisation energy). Either side may be wrong, as where one determinant describes a species badly.", "In the reference determinant of B2GP-PLYP-D3(BJ), NiMe2(cod)⁻ is a mixture of spins (⟨S²⟩ is 1.21, against 0.75 for a pure doublet), which makes B2GP-PLYP-D3(BJ) less sure.", "In the reference determinant of B2GP-PLYP-D3(BJ), NiMe(cod) is a mixture of spins (⟨S²⟩ is 1.10, against 0.75 for a pure doublet), which makes B2GP-PLYP-D3(BJ) less sure.", "The triplet of NiMe(cod)⁺ lies too close to its singlet to be sure of its spin.", "The methods disagree on the form of NiMe(cod)⁻: another is lower in r²SCAN-D4 and B2GP-PLYP-D3(BJ), by up to 0.62 eV.", "The methods disagree on the spin of NiMe2: the singlet is lower in r²SCAN-D4 and B2GP-PLYP-D3(BJ), by up to 0.52 eV. The relaxed NiMe2 is taken as the triplet in every method.", "In the reference determinant of B2GP-PLYP-D3(BJ), NiMe2⁺ is a mixture of spins (⟨S²⟩ is 1.20, against 0.75 for a pure doublet), which makes B2GP-PLYP-D3(BJ) less sure.", "In the reference determinant of B2GP-PLYP-D3(BJ), NiMe2⁻ is a mixture of spins (⟨S²⟩ is 1.05, against 0.75 for a pure doublet), which makes B2GP-PLYP-D3(BJ) less sure.", "In the reference determinant of B2GP-PLYP-D3(BJ), NiMe2(cod)⁺ at the neutral's structure is a mixture of spins (⟨S²⟩ is 1.13, against 0.75 for a pure doublet), which makes B2GP-PLYP-D3(BJ) less sure.", "In B2GP-PLYP-D3(BJ), NiMe2(cod) at the anion's structure slid away from the electronic state that it started in."]}, "run_times": ["ωB97X-D3(BJ) relaxations of a neutral species, with its vibrations, and its single points in four functionals and with spin–orbit coupling, and its ions at that structure, its Hartree–Fock orbitals and its dipole in small fields, in PySCF, 2 runs (25 to 29 atoms): 1,202 to 2,652 s each on 16 vCPUs (AMD EPYC, Intel Xeon).", "search over the ions' shapes, conformers and spins, with the learned potential OrbMol-v2, 5 runs (4 to 29 atoms): 24 to 350 s each on 4 vCPUs (AMD EPYC, Intel Xeon).", "ωB97X-D3(BJ) relaxations of a cation, with its vibrations, and its single points in four functionals and with spin–orbit coupling, in PySCF, 2 runs (25 to 29 atoms): 2,280 to 6,142 s each on 16 vCPUs (AMD EPYC).", "ωB97X-D3(BJ) relaxations of an anion, with its vibrations, and its single points in four functionals and with spin–orbit coupling, in PySCF, 2 runs (25 to 29 atoms): 2,554 to 6,685 s each on 16 vCPUs (AMD EPYC).", "ωB97X-D3(BJ) relaxations of an anion, with its vibrations, and its single points in four functionals and with spin–orbit coupling, in PySCF (25 atoms): 1,159 s on 8 vCPUs (AMD EPYC).", "ωB97X-D3(BJ) relaxations of a neutral species, with its vibrations, and its single points in four functionals and with spin–orbit coupling, and its ions at that structure, its Hartree–Fock orbitals and its dipole in small fields, in PySCF, 2 runs (4 to 9 atoms): 35 to 645 s each on 4 vCPUs (AMD EPYC, Intel Xeon).", "ωB97X-D3(BJ) relaxations of a cation, with its vibrations, and its single points in four functionals and with spin–orbit coupling, in PySCF, 2 runs (4 to 9 atoms): 17 to 409 s each on 4 vCPUs (AMD EPYC).", "ωB97X-D3(BJ) relaxations of an anion, with its vibrations, and its single points in four functionals and with spin–orbit coupling, in PySCF, 2 runs (4 to 9 atoms): 29 to 984 s each on 4 vCPUs (AMD EPYC).", "ωB97X-D3(BJ) relaxations of a neutral species, with its vibrations, and its single points in four functionals and with spin–orbit coupling, and its ions at that structure, its Hartree–Fock orbitals and its dipole in small fields, in PySCF (20 atoms): 596 s on 8 vCPUs (AMD EPYC).", "ωB97X-D3(BJ) relaxations of a cation, with its vibrations, and its single points in four functionals and with spin–orbit coupling, in PySCF (20 atoms): 1,053 s on 8 vCPUs (AMD EPYC).", "ωB97X-D3(BJ) relaxations of an anion, in PySCF (20 atoms): 167 s on 8 vCPUs (AMD EPYC)."]}